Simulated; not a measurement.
{"formula": "K3YSc2Se6", "space_group": "C2/m", "property": "effective masses", "method": {"name": "r²SCAN+rVV10 without spin–orbit coupling or phonons, as the bare bands' conductivity masses, averaged over each edge's carriers at 300 K", "program": "The DFT code and BoltzTraP2 26.3.1", "known_error": "In our tests against HSE06 with spin–orbit coupling, r²SCAN's mean masses were 8% off for the electrons of 12 semiconductors and 13% off for the holes of nine, which were mostly too light."}, "notes": ["A carrier's mass is the harmonic mean over directions.", "The distance to the next band is the least at one k-point, among the states within 0.1 eV of the edge.", "Coordinates of k are in the reciprocal axes of the conventional cell.", "The remaining notes are on the crystal's structure and ground state.", "The gap in r²SCAN+rVV10 is typically 20 to 30% too narrow, by our tests."], "structure": {"cell": {"a": 7.005, "b": 12.131, "c": 7.882, "beta": 107.26}, "sites": [["K", "2a", 0, 0, 0], ["K", "4g", 0, 0.3364, 0], ["Y", "2d", 0, 0.5, 0.5], ["Sc", "4h", 0, 0.167, 0.5], ["Se", "4i", 0.2214, 0, 0.7001], ["Se", "8j", 0.2398, 0.3273, 0.7011]], "relaxed_in": "r²SCAN+rVV10", "starting_structure": "a calculated one from the Alexandria database"}, "values": {"electron_mass_mₑ": 0.7, "electron_masses_by_direction_mₑ": {"along b": 0.59, "at 3° from a": 0.61, "at 3° from the normal to the ab plane": 1.0}, "electron_density_of_states_mass_mₑ": 1.7, "effective_density_of_conduction_states_at_300_K_per_cm3": 5.4e+19, "conduction_bottom_at": "zone-boundary point k = (0, 1, 0)", "distance_to_the_next_conduction_band_eV": 0.22, "hole_mass_mₑ": 0.65, "hole_masses_by_direction_mₑ": {"along a": 0.46, "along b": 0.46, "normal to the ab plane": 3.4}, "hole_density_of_states_mass_mₑ": 1.3, "effective_density_of_valence_states_at_300_K_per_cm3": 3.6e+19, "valence_top_at": "Γ", "distance_to_the_next_valence_band_eV": 0.0}, "ground_state": {"method": "r²SCAN+rVV10", "program": "dft", "energy_above_hull_meV_per_atom": 7, "magnetic_order": "none"}, "notes_on_the_results": {"notes": ["Two bands meet at the valence top, to within 5 meV."]}, "run_times": {"this_property": ["r²SCAN+rVV10 single point with band energies, 6 runs (12 atoms, 30 k-points): from 5 s (bands at 55 k-points) to 53 s (bands at 320 k-points) on 16 vCPUs, summing to 2.7 min.", "BoltzTraP2, band interpolation and Boltzmann transport (12 atoms, 6 bands, 692 irreducible k-points): 30 s on 4 vCPUs (AMD EPYC).", "Together these used 45 vCPU-minutes."]}}